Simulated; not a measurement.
{"formula": "La5CoSb2", "space_group": "Pbam", "property": "orbital make-up of the electronic states", "method": {"name": "r²SCAN+rVV10, with Löwdin's projections of the states", "program": "our DFT code", "known_error": "In our tests on 61 crystals, our DFT code and VASP agreed within 0.05 eV on a centre and 1 point on a share nine times in ten, but another choice of orbitals often changes a share by 10 to 60% of itself, and typically moves a centre by 0.1 eV, or by 0.3 for an early metal's d and 0.7 for a metal's p."}, "notes": ["Our DFT code projects the states on free atoms' orbitals, made orthogonal by Löwdin's method, and our own script averages over energy, so counts and shares are approximate.", "A shell's centre is the mean energy of the middle 80% of its filled states, over all its element's atoms, and its marks are the means around their 10% and 90% points. Its count includes its share of the bonds, so a formally empty shell has one too.", "Energies are from the Fermi level, and states are counted down to −12 eV, or −17 for La 5d, Sb 5s and Sb 5p. A shell may have gaps between its marks, so its centre is a mean and needn't be a level. Weight in a distant band can pull a mark far out, and the centre too.", "Densities of states are of both spins, and are converged to about 5%, except beside narrow peaks and in dips. Those at the Fermi level are averaged over about 0.1 eV, so beside a steep edge they take in its tail.", "The rest of the states lies in shells that aren't named, such as most elements' outer s, or in no orbital, as between the atoms. Most metals' empty p shells aren't projected on, so their neighbours' counts and shares take in part of that weight.", "The d shell of La is wide enough to take in part of the neighbours' states, so its weight in the filled states and at the Fermi level can be too high.", "The f shell of La is empty in the free atom, so its count is mixed in from other states, and its weight in the filled states and at the Fermi level depends much on the projection.", "These states are calculated without spin–orbit coupling, which would split Sb 5p."], "values": {"filled_shells": {"La 5d": {"electrons_per_atom": 2.2, "centre_eV": -1.71, "lower_mark_eV": -4.5, "upper_mark_eV": -0.2}, "La 4f": {"electrons_per_atom": 0.2, "centre_eV": -1.5, "lower_mark_eV": -2.8, "upper_mark_eV": -0.2}, "Co 3d": {"electrons_per_atom": 7.9, "centre_eV": -1.81, "lower_mark_eV": -2.2, "upper_mark_eV": -1.2}, "Sb 5s": {"electrons_per_atom": 1.5, "centre_eV": -9.3, "lower_mark_eV": -9.5, "upper_mark_eV": -9.0}, "Sb 5p": {"electrons_per_atom": 3.7, "centre_eV": -2.58, "lower_mark_eV": -3.4, "upper_mark_eV": -1.7}}, "states_at_the_fermi_level_per_eV_per_atom": 0.73, "mean_states_per_eV_per_atom_in_ranges_from_the_fermi_level": {"−1.5 to 0 eV": 0.74, "−0.3 to 0 eV": 0.88, "0 to 0.3 eV": 0.63, "0 to 1.5 eV": 1.03}, "shares_at_the_fermi_level_percent": {"La 5d": 72, "La 4f": 7, "Co 3d": 6, "Sb 5p": 4, "the rest": 10}, "states_at_the_fermi_level_per_eV_per_atom_of_its_element": {"La 5d": 0.84, "La 4f": 0.08, "Co 3d": 0.35, "Sb 5s": 0.007, "Sb 5p": 0.13}}, "structure": {"cell": {"a": 8.259, "b": 12.498, "c": 4.728}, "sites": [["La", "2a", 0, 0, 0], ["La", "4g", 0.1096, 0.3143, 0], ["La", "4h", 0.2046, 0.5586, 0.5], ["Co", "2c", 0, 0.5, 0], ["Sb", "4h", 0.0939, 0.8235, 0.5]], "relaxed_in": "r²SCAN+rVV10", "starting_structure": "a calculated one from the Alexandria database"}, "ground_state": {"method": "r²SCAN+rVV10", "program": "our DFT code", "energy_above_hull_meV_per_atom": 0, "magnetic_order": "none"}, "notes_on_the_results": {"notes": ["Within 1.5 eV of the Fermi level the density of states, per eV and atom and averaged over about 0.1 eV, is highest (1.70) at −1.45 eV. It stays above half of that from −1.58 to −1.27 eV, which reaches beyond those 1.5 eV. Within 1.5 eV of the Fermi level it is lowest (0.19) at −0.90 eV."]}, "run_times": {"this_property": ["Our DFT code, r²SCAN+rVV10 single point with density of states (16 atoms, 120 k-points, 672-point k-mesh for the density of states): 87 s on 16 vCPUs (AMD EPYC)."]}}